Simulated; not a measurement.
{"formula": "Ga0.933B0.067P", "space_group": "P6_3mc", "property": "random alloy", "of": {"alloy": "Ga1-xBxP", "x": 0.067}, "method": {"name": "r²SCAN on a special quasirandom cell of 120 atoms, at 0 K and without the entropy of mixing; the gap is HSE06's without spin–orbit coupling, self-consistent on one k-point, plus what a dense mesh adds in the end members, and with degenerate band edges averaged", "program": "The DFT code, and icet 4.0 for the arrangement", "known_error": "In our tests on 14 alloys of tetrahedral semiconductors, the gap (with spin–orbit coupling, where that was calculated) was on average 0.2 eV narrower than the measured one (mostly at low temperature)."}, "notes": ["A point with no name holds a band edge of an end member, and in the alloy may lie on a valley's slope.", "The gap with spin–orbit coupling is HSE06's, less the 0.02 eV that the coupling takes from the end members' gaps in r²SCAN, in proportion.", "In our tests two codes' mixing energies differed by up to 1.3 meV per atom, which here would be 0.04 eV in the interaction parameter.", "The cell holds only 4 B atoms, so it is a rough stand-in for a random alloy, above all for the bowing.", "The distances are means over each shared site's 4 nearest atoms.", "Coordinates of k are in the reciprocal axes of the conventional cell."], "values": {"band_gap_eV": 2.12, "band_gap_with_spin_orbit_eV": 2.1, "gap_type": "indirect", "valence_top_at": "Γ", "conduction_bottom_at": "M", "least_direct_gap_eV": 2.17, "gaps_to_the_conduction_edge_at_other_points_eV": {"near k = (0.45, 0, 0.33)": 2.19}, "bowing_at_this_x_eV": 1.19, "end_members_gaps_in_this_structure_eV": {"GaP": 2.17, "BP": 1.7}, "mixing_energy_meV_per_atom": 38.4, "interaction_parameter_eV_per_shared_site": 1.235, "formation_energy_eV_per_atom": -0.474, "density_g_per_cm3": 4.1, "volume_Å3_per_atom": 19.58, "volume_above_vegards_law_percent": -0.1, "mean_nearest_neighbour_distances_Å": {"Ga–P": 2.36, "B–P": 2.07}}, "structure": {"cell": {"a": 3.798, "c": 6.268}, "sites": [[{"Ga": 0.933, "B": 0.067}, "2b", "1/3", "2/3", 0], ["P", "2b", "1/3", "2/3", 0.3738]], "relaxed_in": "r²SCAN", "starting_structure": "one between the relaxed GaP and BP, both begun in the structure of GaP, which is a calculated one from the Open Quantum Materials Database"}, "ground_state": {"method": "r²SCAN", "program": "dft", "energy_above_hull_meV_per_atom": 49}, "notes_on_the_results": {"notes": ["The bowing is of the gap from Γ to M, which is 2.21 eV in GaP and 1.90 in BP.", "Among measured and predicted phases the hull is of GaP (F-43m) and BP (F-43m), and lies 11 meV per atom below the end members in this structure, from which the mixing energy is taken.", "The structure is the supercell's average, in GaP's symmetry, and the atoms lie up to 0.36 Å from its sites. A learned potential took the relaxation's first steps, and DFT finished it.", "The formation energy is relative to α-rhombohedral B, α-Ga and black P (measured enthalpies usually start from red P or else from white P, which lies higher)."]}, "run_times": {"this_property": ["r²SCAN single point, 2 runs (4 atoms): 3 s (600 k-points) and 4 s (144 k-points, spin-polarised) on 4 vCPUs.", "r²SCAN relaxation (4 atoms, 144 k-points, 4 steps): 3 s on 4 vCPUs (Intel Xeon 6975P-C).", "r²SCAN single point with band energies, 3 runs (4 atoms, 144 k-points): from 8 s (bands at 88 k-points) to 8 s (bands at 15 k-points) on 4 vCPUs, summing to 24 s.", "The learned potential PET-MAD, first guess at the structure, which DFT may not use (4 atoms): 11 s on 4 vCPUs (AMD EPYC).", "r²SCAN single point, 4 runs (4 atoms): from 4 s (1,008 k-points) to 10 s (240 k-points) on 4 vCPUs, summing to 25 s.", "r²SCAN relaxation (4 atoms, 245 k-points, 5 steps): 5 s on 4 vCPUs (Intel Xeon).", "r²SCAN relaxation (120 atoms, 2×2×2 k-mesh, 4 steps): 2.0 min on 16 vCPUs (Intel Xeon).", "r²SCAN single point with band energies, 4 runs (4 atoms): from 4 s (245 k-points, bands at 12 k-points) to 6 s (245 k-points, bands at 126 k-points) on 4 vCPUs (Intel Xeon), summing to 19 s.", "r²SCAN single point with band energies (120 atoms, 1 k-point, bands at 9 k-points): 93 s on 16 vCPUs (Intel Xeon).", "The learned potential PET-MAD, relaxations of the shaken end members, with the choice of their supercell (120 atoms): 55 s on 4 vCPUs (AMD EPYC).", "HSE06 single point with band energies, 4 runs (4 atoms, bands at 4 k-points): from 9 s to 17 s (both of those: 30 k-points) on 16 vCPUs (Intel Xeon), summing to 49 s.", "icet and the learned potential PET-MAD, search for a special quasirandom structure, and its relaxation to start DFT from (120 atoms): 40 s on 4 vCPUs (AMD EPYC).", "r²SCAN+SOC single point with band energies, 2 runs (4 atoms, 30 k-points, bands at 4 k-points): 5 to 8 s each on 4 vCPUs (Intel Xeon).", "HSE06 single point with unfolded bands (120 atoms, 1 k-point, bands at 3 k-points): 37 min on 32 vCPUs (Intel Xeon).", "Together these used 21 vCPU-hours.", "Its runs, timed or not, include those on its pure end members."]}}